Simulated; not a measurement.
{"formula": "In4Sb3As", "space_group": "P-43m", "property": "barrier to an atom's migration", "of": {"atom": "In", "mechanism": "interstitial", "path": "the easiest"}, "method": {"name": "r²SCAN+rVV10 in a supercell, on paths from nudged elastic bands in the learned potential PET-MAD", "program": "The DFT code, with UPET 0.3.1 and ASE 3.30 for the paths"}, "notes": ["The barrier is the least energy, above the lowest form of one isolated interstitial, at which the hops that were found join into an endless path. The energy to make the interstitial, its binding to other defects, and zero-point motion are left out.", "The potential's own values, the hops' lengths and the size corrections come from structures that the learned potential PET-MAD relaxed and DFT didn't. The potential was trained on r²SCAN.", "Each energy has its own size correction, for the strain between the defect and its periodic copies, which the potential finds in a cell of 256 atoms.", "The search follows a limited number of forms and hops, and can miss a lower path.", "Fixed settings of the search for hops, unless a run says otherwise: BFGS relaxes the defect's forms to 0.015 eV/Å or for 150 steps, whichever comes first. A band starts with 5 to 9 images between its ends, and has springs of 1 eV/Å² and the improved tangent. FIRE moves it to 0.3 eV/Å or for 25 steps, and then, with its top image climbing and looser limits for the others, to 0.04 eV/Å or for 80 steps. A band that passes a resting place is split there. A top image that hasn't settled is then moved on its own, by BFGS. A hop is given up if its ends relax to other places, if over 0.12 eV/Å is left on its top image, or if an atom jumps over 2.2 Å between images. In a larger cell BFGS relaxes each form and saddle to 0.01 eV/Å or for 110 steps, with a saddle kept from moving along its band. Any band still running 120 minutes into the search is stopped, and so is any relaxation at 180 minutes.", "Fixed settings of DFT's correction of a hop: it takes up to 10 quasi-Newton steps, which start from the potential's force constants and move no atom over 0.2 Å. They end once the next is predicted to change the energy by under 0.02 eV, or 0.06 after the last that is allowed, and that change is added. A saddle whose first forces reach 0.15 eV/Å (rms) is also tested by a step off it, if any step is left.", "The values leave out spin–orbit coupling."], "caution": "Some of these results are doubtful; see the notes after them.", "values": {"barrier_eV": 0.82, "path_crosses_the_crystal": "in all three directions", "hops_calculated_in_DFT": [{"between": "form A and form C", "atoms_move_by_Å": [2.87, 2.74], "saddle_above_the_lowest_form_eV": 0.82}, {"between": "form B and form C", "length_Å": 2.77, "direction": "along ⟨111⟩", "saddle_above_the_lowest_form_eV": 1.46}], "neighbours_of_the_atom_that_moves_farthest": {"at_the_limiting_saddle": "3 Sb at 2.76 to 2.86 Å and 1 In at 3.08 Å", "nearest_other_atom_there": "In at 3.64 Å", "nearest_Sb_there_had_they_not_moved": "2.54 to 2.71 Å"}, "size_correction_in_the_barrier_eV": -0.02, "by_the_learned_potential_alone": {"barrier_eV": 1.01, "energies_along_the_limiting_hop_without_size_correction_eV": [0.0, 0.17, 0.75, 1.03, 0.97, 0.83, 0.67, 0.52, 0.39], "limiting_hop_bows_by_Å": 0.0}}, "structure": {"cell": {"a": 6.413}, "sites": [["In", "4e", 0.2413, 0.2413, 0.2413], ["Sb", "3c", 0, 0.5, 0.5], ["As", "1a", 0, 0, 0]], "relaxed_in": "r²SCAN+rVV10", "starting_structure": "an ordered model of a disordered alloy, made by putting other elements into a structure from the Materials Project or the Crystallography Open Database and relaxing it with the learned potential PET-OMat"}, "ground_state": {"method": "r²SCAN+rVV10", "program": "dft", "energy_above_hull_meV_per_atom": 15, "magnetic_order": "none"}, "notes_on_the_results": {"notes": ["The supercell has 64 atoms and repeats every 12.8 Å, with the crystal's lattice held. The interstitial is neutral, since the crystal comes out as a metal. If the real one has a gap, its interstitial may be charged, and have another barrier.", "As the potential relaxes it, without DFT, the interstitial can rest in several forms. Form A is at (0.50, 0.50, 0.50), with 4 In at 3.08 Å and 6 Sb at 3.22 Å. Form B, which is 0.18 eV higher, is at (0.25, 0.25, 0.75), with 1 As at 2.82 Å and 3 Sb at 2.91 Å. Form C, which is 0.40 eV higher, is at (0.00, 0.00, 0.50), with 4 In at 2.97 Å, 2 As at 3.20 Å and 4 Sb at 3.25 Å.", "On the potential's interstitial and saddle, r²SCAN+rVV10 found forces of 0.09 eV/Å (rms). Relaxing them in r²SCAN+rVV10 moved atoms by up to 0.56 Å. That took 1 step for the interstitial and 4 steps for the saddle.", "In the supercell the potential has 1.03 eV for the saddle that limits its own easiest path, and on the same structures, with no atom moved, a second potential, PET-OMat, has 0.80 eV.", "The remaining notes are on the crystal's structure and ground state.", "The ground state's bands, in r²SCAN+rVV10, touch or overlap only slightly, and that functional can close a real gap."]}, "run_times": {"this_property": ["The learned potential PET-MAD, relaxations and nudged elastic bands for an interstitial's hops (65 atoms, at least 4 paths, minima and saddles relaxed again with 257 atoms): 68 s on 16 vCPUs (Intel Xeon).", "The learned potential PET-MAD, finite-difference Hessian to precondition DFT's steps, 3 runs (65 atoms): 48 to 58 s each on 4 vCPUs (AMD EPYC), summing to 2.6 min.", "r²SCAN+rVV10 single point, 10 runs (65 atoms, 32 k-points): 28 s to 2.1 min each on 16 vCPUs (AMD EPYC), summing to 16 min.", "Together these used 4.7 vCPU-hours."]}}